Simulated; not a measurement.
{"formula": "Na3Ac2USe6", "space_group": "C2/m", "property": "band gap", "method": {"name": "HSE06, without phonons or spin–orbit coupling", "program": "dft", "known_error": "We have no test on such magnets, and in our tests on four magnetic dioxides of actinides HSE06 missed the measured gap by 0.3 eV on average."}, "notes": ["The least direct gap is taken within one spin.", "HSE06 with spin–orbit coupling isn't set up here for magnets.", "Spin–orbit coupling, which is left out, splits a partly filled f shell, and may change this gap markedly.", "Coordinates of k are in the reciprocal axes of the conventional cell.", "The remaining notes are on the crystal's structure and ground state.", "A partly filled 5f shell has several states in r²SCAN, and a calculation can end in one that is up to 0.1 eV per atom above the lowest, with another gap and another ranking of the magnetic orders.", "The ground state's moments on uranium are the spins alone, without the orbital moments that spin–orbit coupling brings. The real moments on uranium, and their order, may be quite different, or they may vanish.", "r²SCAN puts the filled 5f levels of uranium too high and the empty ones too low, so the real gap may be much wider than r²SCAN's.", "The ground state's two gaps alone don't show whether spin–orbit coupling has inverted the bands.", "r²SCAN+rVV10 can choose the wrong magnetic order, or give one to a crystal that really has none."], "caution": "The crystal's structure or ground state is in some doubt; see the notes after the results.", "structure": {"cell": {"a": 18.753, "b": 4.399, "c": 8.573, "beta": 100.8}, "sites": [["Na", "2a", 0, 0, 0], ["Na", "4i", 0.3345, 0, 0.6689], ["Ac", "4i", 0.3347, 0, 0.172], ["U", "2c", 0, 0, 0.5], ["Se", "4i", 0.1615, 0, 0.5743], ["Se", "4i", 0.166, 0, 0.0827], ["Se", "4i", 0.4986, 0, 0.7353]], "relaxed_in": "r²SCAN+rVV10", "starting_structure": "a calculated one from the Alexandria database"}, "values": {"band_gap_eV": 1.08, "gap_type": "indirect", "valence_top_at": "zone-boundary point k = (1, 0, −0.5)", "conduction_bottom_at": "zone-boundary point k = (1, 0, 0)", "least_direct_gap_eV": 1.11, "least_direct_gap_at": "zone-boundary point k = (1, 0, 0)", "band_gap_with_spin_orbit_eV": null}, "ground_state": {"method": "r²SCAN+rVV10", "program": "dft", "energy_above_hull_meV_per_atom": 10, "band_gap_eV": 0.3, "band_gap_with_spin_orbit_eV": 0.18, "magnetic_order": "ferromagnetic", "kind_of_order_is_decided_in_this_method": false}, "notes_on_the_results": {"notes": ["Both edges belong to the majority spin.", "The remaining notes are on the crystal's structure and ground state.", "The magnetic order is undecided, since the lowest states are too close to rank with confidence."]}, "run_times": {"this_property": ["HSE06 single point with band energies, 2 runs (12 atoms, 25 k-points, bands at 6 k-points, spin-polarised): 9.2 to 12 min each on 32 vCPUs (Intel Xeon).", "PBEsol+U single point, 2 runs (12 atoms, 10 k-points, spin-polarised): 32 s to 1.8 min each on 4 vCPUs (Intel Xeon).", "PBEsol+U search for the lowest filling of the orbitals (12 atoms, 10 k-points, spin-polarised, light settings): 4.7 min on 4 vCPUs (Intel Xeon).", "Together these used 12 vCPU-hours."]}}